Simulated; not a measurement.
{"formula": "CsLiSnCl6", "space_group": "P312", "property": "spin–orbit splittings at the band edges", "method": {"name": "r²SCAN with spin–orbit coupling", "program": "dft", "known_error": "In our tests on 11 semiconductors with no atom heavier than tellurium, r²SCAN's split-off energies were typically 5% under the measured ones (in Carrier and Wei, arXiv:cond-mat/0403409), while its gaps are usually too narrow, and its spin splittings have had only one test against measurement (Sakano et al., arXiv:1205.3005)."}, "notes": ["The bands, and so the gap, were made self-consistent with spin–orbit coupling, with no atom moved.", "Coordinates of k are in the reciprocal axes of the conventional cell.", "The remaining notes are on the crystal's structure and ground state.", "The gap of a halide in r²SCAN+rVV10 is typically 25 to 35% too narrow, by our tests."], "values": {"r²SCAN_gap_without_the_coupling_eV": 3.62, "r²SCAN_gap_with_the_coupling_eV": 3.62, "valence_top_at": "near k = (0.33, 0.33, 0.33)", "conduction_bottom_at": "Γ", "valence_spin_splitting_meV": 5, "conduction_spin_splitting_meV": 0, "conduction_spin_splitting_coefficient_α_eV_Å": "under 0.05"}, "structure": {"cell": {"a": 6.455, "c": 7.794}, "sites": [["Cs", "1a", 0, 0, 0], ["Li", "1d", "1/3", "2/3", 0.5], ["Sn", "1f", "2/3", "1/3", 0.5], ["Cl", "6l", 0.3699, 0.0113, 0.681]], "relaxed_in": "r²SCAN+rVV10", "starting_structure": "a calculated one from the Alexandria database"}, "ground_state": {"method": "r²SCAN+rVV10", "program": "dft", "energy_above_hull_meV_per_atom": 58, "magnetic_order": "none"}, "notes_on_the_results": {"notes": ["Without the coupling, neither edge is a threefold level that lies clear of the other bands, so no split-off energy is given.", "Spins at the valence edge: the band's two branches lie 4.8 meV apart. The edge is a valley away from the k-points at which time reversal makes them meet, so it has no linear coefficient.", "Spins at the conduction edge: the band's two branches lie within 1 meV of each other. Near Γ they have no splitting that is linear in k, or one with a coefficient under 0.05 eV Å."]}, "run_times": {"this_property": ["r²SCAN single point, 2 runs (9 atoms): 5 s (48 k-points) and 14 s (180 k-points) on 4 vCPUs.", "r²SCAN single point with band energies, 2 runs (9 atoms, 48 k-points): 5 s (bands at 10 k-points) and 8 s (bands at 34 k-points) on 4 vCPUs (AMD EPYC).", "r²SCAN+SOC single point with band energies (9 atoms, 48 k-points, with a search for the band edges over many further k-points): 36 s on 16 vCPUs (Intel Xeon).", "Together these used 12 vCPU-minutes."]}}